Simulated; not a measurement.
{"formula": "Sc2FeAl8", "space_group": "P4/mmm", "property": "magnetocrystalline anisotropy and orbital moments", "method": {"name": "r²SCAN with spin–orbit coupling, in the projected form, by second variation, summed by tetrahedra", "program": "dft", "known_error": "On 20 ferromagnetic metals in our tests, given their measured structures and orders, it had the measured easy direction for 16 and the anisotropy constant within a factor of two for 10, but another order can reverse its sign. r²SCAN has no unique form for spins that can tilt. On 60 random magnets with small cells, in the DFT code but with smearing, older PAW data and coarser k-meshes, the spin–orbit part in its multicollinear form, which we trust less, differed from the projected form's by a median of 21%, and had the other sign for 6. In the projected form, second variation came within 10% of self-consistent runs for 56 of the 58 of those that had both."}, "notes": ["In the calculated order, spins are opposed in all of the Fe–Fe pairs at 4.11 Å and in none at 5.81 Å. The real crystal's pattern can be another.", "The anisotropy is for 0 K, and includes the dipolar energy. We haven't tested the orbital moments against measurements.", "The remaining notes are on the crystal's structure and ground state.", "r²SCAN puts the magnetic metals Cr, Fe and Co too low in energy beside many of their compounds, so one that has been made can seem unstable, most of all where that element is among its competing phases.", "r²SCAN can give a metal moments that are too large, or that the real one lacks, and can choose the wrong order."], "values": {"anisotropy_constant_MJ_per_m3": -0.06, "anisotropy_energy_meV_per_magnetic_atom": -0.068, "easy_plane_at_right_angles_to": "c", "direction_is_clear_of_the_k_point_error": true, "orbital_moments_μB": {"spins along c": {"Fe": 0.036}, "spins along a": {"Fe": 0.046}}}, "structure": {"cell": {"a": 4.109, "c": 10.79}, "sites": [["Sc", "2g", 0, 0, 0.3099], ["Fe", "1a", 0, 0, 0], ["Al", "2e", 0, 0.5, 0.5], ["Al", "2h", 0.5, 0.5, 0.3105], ["Al", "4i", 0, 0.5, 0.1216]], "relaxed_in": "r²SCAN", "starting_structure": "a calculated one, made by putting other elements into a structure from the Materials Project or the Crystallography Open Database and relaxing it with the learned potential PET-OMat"}, "ground_state": {"method": "r²SCAN", "program": "dft", "energy_above_hull_meV_per_atom": 13, "magnetic_order": "antiferromagnetic"}, "notes_on_the_results": {"notes": ["Spin–orbit coupling is added to the collinear state by second variation. In r²SCAN the spin moments within atomic spheres are Fe ±1.52 μB.", "The spins lie in the plane at right angles to c. Along c they cost 0.068 meV per magnetic atom more, so K = −0.060 MJ/m³, to within about 0.005 from the k-points and how they are summed.", "In meV per magnetic atom, the energy along a less that along c is made of −0.071 from spin–orbit coupling in second variation with smearing, −0.001 from removing the smearing and +0.004 from the dipolar fields between the atoms (without a sample's shape). Half the change in each element's spin–orbit energy is Sc −0.010, Fe −0.056, Al −0.004. That splits what two elements cause together equally between them, and would add up to the first part if second order were exact.", "Orbital moments are means over a site's atoms, projected on orthogonalised (Löwdin) atomic orbitals, in second variation, and positive where parallel to the atom's spin.", "The dipolar part is summed over the spin density of the run without spin–orbit coupling. It leaves out each atom's field on itself, taking an atom to be all the points that lie nearest to it. With touching spheres as the atoms, it would be +0.005 meV per magnetic atom, in place of +0.004.", "In its projected form, r²SCAN sees the spin density only along the direction that is being tested, so a tilt of the spins away from that direction has no exchange field.", "The finest k-mesh has 1,176 points. The directions' energies are summed on it by tetrahedra, which have no smearing but converge more slowly with the k-mesh. The density, the spin and orbital moments and the elements' shares have a Gaussian smearing of 0.1 eV. The PAW data and the cutoff, of 561 eV, are the defaults of the DFT code."]}, "run_times": {"this_property": ["r²SCAN single point (22 atoms, 147 k-points, spin-polarised): 49 s on 4 vCPUs (Intel Xeon).", "NumPy and SciPy, dipolar sum over the spin density: 21 s on 4 vCPUs (Intel Xeon).", "r²SCAN single point with force-theorem magnetic anisotropy, continued from the converged state (22 atoms, 147 k-points, 1,176-point k-mesh for the non-self-consistent bands, spin-polarised): 8.6 min on 4 vCPUs (Intel Xeon).", "Together these used 39 vCPU-minutes."]}}